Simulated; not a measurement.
{"formula": "Ga4SnSe7", "space_group": "Pc", "property": "Bader charges", "method": {"name": "r²SCAN+rVV10, with Bader's analysis of the density", "program": "our DFT code", "known_error": "In our tests on over 100 crystals, our DFT code's and VASP's mean charges of an element differed by 0.01 e in the median, and by about 0.3 e at most, in perchlorates, where our DFT code's match a calculation with all the electrons."}, "notes": ["A Bader charge is not an oxidation state: in a salt it's usually smaller, and in an alloy it also counts how the atoms share the space.", "Our own script averages the atoms' charges, and gives any maximum of the density on a bond between two like atoms of a non-metal or metalloid to those atoms.", "The values leave out spin–orbit coupling.", "The remaining notes are on the crystal's structure and ground state.", "The gap in r²SCAN+rVV10 is typically 20 to 30% too narrow, by our tests."], "structure": {"cell": {"a": 7.592, "b": 6.676, "c": 13.044, "beta": 106.78}, "sites": [["Ga", "2a", 0, 0.0614, 0], ["Ga", "2a", 0.2489, 0.4238, 0.5076], ["Ga", "2a", 0.3726, 0.2476, 0.2429], ["Ga", "2a", 0.5031, 0.073, 0.0028], ["Sn", "2a", 0.847, 0.3685, 0.1936], ["Se", "2a", 0.0909, 0.0583, 0.194], ["Se", "2a", 0.2115, 0.2444, 0.9232], ["Se", "2a", 0.3727, 0.413, 0.695], ["Se", "2a", 0.487, 0.2683, 0.4393], ["Se", "2a", 0.6096, 0.0537, 0.1965], ["Se", "2a", 0.7293, 0.2676, 0.9535], ["Se", "2a", 0.9539, 0.2745, 0.4344]], "relaxed_in": "r²SCAN+rVV10", "starting_structure": "a measured one from the Crystallography Open Database"}, "values": {"mean_charges_e": {"Ga": 1.06, "Sn": 0.94, "Se": -0.74}, "mean_basin_volumes_Å3": {"Ga": 14.4, "Sn": 32.1, "Se": 32.4}}, "ground_state": {"method": "r²SCAN+rVV10", "program": "our DFT code", "energy_above_hull_meV_per_atom": 0, "magnetic_order": "none"}, "run_times": {"this_property": ["Our DFT code, r²SCAN+rVV10 single point with Bader charges (24 atoms, 72 k-points): 50 s on 16 vCPUs (AMD EPYC)."]}}